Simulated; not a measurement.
{"series": "CH2C(O)CHC(CH2)O* + O* → CH2C(O)CHC(CH)O* + OH*, on the clean faces of conductors", "what_changes": "the face", "about": "These values are gathered from the members' own records, and the series may have further members that aren't given here. A pair of members is compared in the methods that have both. The methods disagree on it if two put it in opposite orders, each by more than any stated margin, and it's otherwise too close to tell if one is within that margin. Signs are counted likewise. A percentage is null where the mean size is within the margin. Agreement between methods doesn't show that they're right.", "quantities": [{"quantity": "the reaction's energy, in eV", "methods_and_checks": ["Plane-wave PAW DFT. rev-vdW-DF2 made the structures and vibrations, from starts that learned potentials proposed, and r²SCAN+rVV10, optB88-vdW and RPBE are single points on those structures. optB88-vdW is close kin to rev-vdW-DF2, so their agreement shows little, and RPBE has no dispersion, so it binds large fragments too weakly. A star marks what is adsorbed. Each fragment is alone in its cell on a clean face, where a film that grows is crowded and rough. Energies are electronic, with no zero-point energy unless they say so. Against 9 binding energies of H, O and small molecules on Ru, Rh and Ir, derived from measurements, the mean absolute error was 0.33 eV (29% of the mean size) in rev-vdW-DF2, 0.49 (43%) in r²SCAN+rVV10, 0.33 (29%) in optB88-vdW and 0.29 (25%) in RPBE. In rev-vdW-DF2, all of them were too strong. RPBE's error is mostly that of NH₃ and two alkanes, which it binds too weakly or not at all. In rev-vdW-DF2, 7 differences between them of over 0.2 eV (0.61 on average) were 25% off, and 100% had the right sign. So rev-vdW-DF2 missed our pass mark (0.2 eV and 25%, with differences under 50% off and 85% right in sign). Trends between faces are barely tested. No measured case had a halogen, a precursor or a large ligand, or was on Mo or a compound."], "members": [{"member": "Co(0001)", "note": "CH2C(O)CHC(CH)O* changes the cell's moment by -1.7 μB in rev-vdW-DF2, but by +0.5 in r²SCAN+rVV10, so their magnetic states may differ.", "rev-vdW-DF2": 0.52, "r²SCAN+rVV10": 0.25, "optB88-vdW": 0.56, "RPBE": 0.56}, {"member": "Ir(100)", "rev-vdW-DF2": -0.1, "r²SCAN+rVV10": -0.12, "optB88-vdW": -0.02, "RPBE": -0.15}, {"member": "Mo(111)", "rev-vdW-DF2": 0.64, "r²SCAN+rVV10": 0.64, "optB88-vdW": 0.64, "RPBE": 0.44}, {"member": "Mo(321)", "rev-vdW-DF2": 0.05, "r²SCAN+rVV10": 0.0, "optB88-vdW": 0.12, "RPBE": 0.12}, {"member": "Pt(111)", "rev-vdW-DF2": 0.17, "r²SCAN+rVV10": 0.31, "optB88-vdW": 0.2, "RPBE": -0.12}, {"member": "Rh(100)", "rev-vdW-DF2": 0.21, "r²SCAN+rVV10": 0.26, "optB88-vdW": 0.25, "RPBE": 0.08}, {"member": "Rh(111)", "rev-vdW-DF2": 0.83, "r²SCAN+rVV10": 0.92, "optB88-vdW": 0.88, "RPBE": 0.68}, {"member": "Rh(211)", "rev-vdW-DF2": -0.19, "r²SCAN+rVV10": -0.31, "optB88-vdW": -0.11, "RPBE": -0.03}, {"member": "Ru(0001)", "rev-vdW-DF2": 1.16, "r²SCAN+rVV10": 1.23, "optB88-vdW": 1.26, "RPBE": 1.26}, {"member": "Ru(10-11)", "rev-vdW-DF2": 0.72, "r²SCAN+rVV10": 0.68, "optB88-vdW": 0.83, "RPBE": 0.94}], "agreement": {"margin": 0.05, "all methods but RPBE": {"on_each_member's_sign": {"agree": 8, "disagree": 0, "too_close_to_tell": 2}, "on_each_pair's_order": {"agree": 40, "disagree": 1, "too_close_to_tell": 4}}, "all methods": {"on_each_member's_sign": {"agree": 6, "disagree": 1, "too_close_to_tell": 3}, "on_each_pair's_order": {"agree": 34, "disagree": 6, "too_close_to_tell": 5}}, "r²SCAN+rVV10 against rev-vdW-DF2": {"on_each_member's_sign": {"agree": 9, "disagree": 0, "too_close_to_tell": 1}, "on_each_pair's_order": {"agree": 41, "disagree": 1, "too_close_to_tell": 3}, "mean_difference": -0.015, "mean_absolute_difference_as_percent_of_the_mean_size": 18.5, "mean_absolute_difference_in_changes_between_members_as_percent_of_their_mean_size": 25.5}, "optB88-vdW against rev-vdW-DF2": {"on_each_member's_sign": {"agree": 8, "disagree": 0, "too_close_to_tell": 2}, "on_each_pair's_order": {"agree": 43, "disagree": 0, "too_close_to_tell": 2}, "mean_difference": 0.06, "mean_absolute_difference_as_percent_of_the_mean_size": 13.1, "mean_absolute_difference_in_changes_between_members_as_percent_of_their_mean_size": 7.7}, "RPBE against rev-vdW-DF2": {"on_each_member's_sign": {"agree": 7, "disagree": 1, "too_close_to_tell": 2}, "on_each_pair's_order": {"agree": 37, "disagree": 5, "too_close_to_tell": 3}, "mean_difference": -0.023, "mean_absolute_difference_as_percent_of_the_mean_size": 30.7, "mean_absolute_difference_in_changes_between_members_as_percent_of_their_mean_size": 38.1}}}, {"quantity": "the barrier, as the rise from the reactants to the highest of them, the top and the products, in eV", "methods_and_checks": ["Plane-wave PAW DFT. rev-vdW-DF2 made the structures and vibrations, from starts that learned potentials proposed, and r²SCAN+rVV10, optB88-vdW and RPBE are single points on those structures. optB88-vdW is close kin to rev-vdW-DF2, so their agreement shows little, and RPBE has no dispersion, so it binds large fragments too weakly. A star marks what is adsorbed. Each fragment is alone in its cell on a clean face, where a film that grows is crowded and rough. Energies are electronic, with no zero-point energy unless they say so. Against 15 barriers of small molecules on Ru, Rh, Ir and NiAl, derived from measurements (three are those of functionals that match molecular beams, one of them RPBE), the mean absolute error was 0.41 eV (46% of the mean size) in rev-vdW-DF2, 0.50 (55%) in r²SCAN+rVV10, 0.35 (39%) in optB88-vdW and 0.16 (18%) in RPBE. On average rev-vdW-DF2 put the 7 from the gas 0.56 eV (77%) too low, the 5 splittings on the surface 0.29 eV (31%) too low and the 3 recombinations 0.28 eV (22%) too high. In rev-vdW-DF2, 29 differences between them of over 0.2 eV (0.87 on average) were 58% off, and 86% had the right sign. So rev-vdW-DF2 missed our pass mark (0.2 eV and 25%, with differences under 50% off and 85% right in sign). RPBE met it. Trends between faces are barely tested. No measured case had a halogen, a precursor or a large ligand, or was on Mo or a silicide."], "members": [{"member": "Co(0001)", "note": "CH2C(O)CHC(CH)O* changes the cell's moment by -1.7 μB in rev-vdW-DF2, but by +0.5 in r²SCAN+rVV10, so their magnetic states may differ. The top changes the cell's moment by -0.9 μB in rev-vdW-DF2, but by +1.2 in r²SCAN+rVV10, so their magnetic states may differ.", "rev-vdW-DF2": 1.56, "r²SCAN+rVV10": 1.63, "optB88-vdW": 1.62, "RPBE": 1.54}, {"member": "Ir(100)", "rev-vdW-DF2": 1.12, "r²SCAN+rVV10": 1.2, "optB88-vdW": 1.18, "RPBE": 1.22}, {"member": "Mo(111)", "rev-vdW-DF2": 1.37, "r²SCAN+rVV10": 1.48, "optB88-vdW": 1.42, "RPBE": 1.28}, {"member": "Mo(321)", "rev-vdW-DF2": 1.27, "r²SCAN+rVV10": 1.3, "optB88-vdW": 1.33, "RPBE": 1.36}, {"member": "Pt(111)", "rev-vdW-DF2": 1.61, "r²SCAN+rVV10": 1.75, "optB88-vdW": 1.67, "RPBE": 1.64}, {"member": "Rh(100)", "rev-vdW-DF2": 1.25, "r²SCAN+rVV10": 1.37, "optB88-vdW": 1.29, "RPBE": 1.29}, {"member": "Rh(111)", "rev-vdW-DF2": 1.69, "r²SCAN+rVV10": 1.82, "optB88-vdW": 1.75, "RPBE": 1.76}, {"member": "Rh(211)", "rev-vdW-DF2": 1.42, "r²SCAN+rVV10": 1.47, "optB88-vdW": 1.49, "RPBE": 1.52}, {"member": "Ru(0001)", "rev-vdW-DF2": 1.98, "r²SCAN+rVV10": 2.17, "optB88-vdW": 2.03, "RPBE": 1.99}, {"member": "Ru(10-11)", "rev-vdW-DF2": 1.78, "r²SCAN+rVV10": 1.86, "optB88-vdW": 1.81, "RPBE": 1.84}], "agreement": {"margin": 0.05, "all methods but RPBE": {"on_each_member's_sign": {"agree": 10, "disagree": 0}, "on_each_pair's_order": {"agree": 41, "disagree": 0, "too_close_to_tell": 4}}, "all methods": {"on_each_member's_sign": {"agree": 10, "disagree": 0}, "on_each_pair's_order": {"agree": 38, "disagree": 2, "too_close_to_tell": 5}}, "r²SCAN+rVV10 against rev-vdW-DF2": {"on_each_member's_sign": {"agree": 10, "disagree": 0}, "on_each_pair's_order": {"agree": 41, "disagree": 0, "too_close_to_tell": 4}, "mean_difference": 0.1, "mean_absolute_difference_as_percent_of_the_mean_size": 6.6, "mean_absolute_difference_in_changes_between_members_as_percent_of_their_mean_size": 17.5}, "optB88-vdW against rev-vdW-DF2": {"on_each_member's_sign": {"agree": 10, "disagree": 0}, "on_each_pair's_order": {"agree": 42, "disagree": 0, "too_close_to_tell": 3}, "mean_difference": 0.054, "mean_absolute_difference_as_percent_of_the_mean_size": 3.6, "mean_absolute_difference_in_changes_between_members_as_percent_of_their_mean_size": 4.0}, "RPBE against rev-vdW-DF2": {"on_each_member's_sign": {"agree": 10, "disagree": 0}, "on_each_pair's_order": {"agree": 39, "disagree": 1, "too_close_to_tell": 5}, "mean_difference": 0.039, "mean_absolute_difference_as_percent_of_the_mean_size": 4.1, "mean_absolute_difference_in_changes_between_members_as_percent_of_their_mean_size": 21.4}}}]}